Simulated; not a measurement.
{"formula": "Cu2HgSiSe4", "space_group": "Pmn2_1", "property": "Pockels effect", "method": {"name": "r²SCAN perturbation theory for χ⁽²⁾, the Raman tensors, the Born charges and the vibrations at Γ, in a clamped cell at 0 K and at low optical frequency", "program": "The DFT code, with our own scripts for combining those by Veithen, Gonze and Ghosez's formula", "known_error": "The error of these figures isn't known, since our tests against measurement counted no such run."}, "notes": ["Copper's filled 3d levels lie too high in r²SCAN, which often makes the gap far too narrow, so the electrons' response may be several times too large.", "The values leave out spin–orbit coupling.", "The remaining notes are on the crystal's structure and ground state.", "r²SCAN puts Cu's and Ag's filled d levels too high, so such a compound's gap is typically 0.6 to 1.1 eV too narrow, and can close."], "caution": "Some of these results are doubtful; see the notes after them.", "values": {"largest_r_pm_per_V": null, "largest_n3r_pm_per_V": null, "largest_n3r_over_the_permittivity_along_the_field_pm_per_V": null}, "structure": {"cell": {"a": 8.035, "b": 6.81, "c": 6.589}, "sites": [["Cu", "4b", 0.2517, 0.1738, 0], ["Hg", "2a", 0, 0.6493, 0.002], ["Si", "2a", 0, 0.3214, 0.4939], ["Se", "2a", 0, 0.2886, 0.8426], ["Se", "2a", 0, 0.6492, 0.4066], ["Se", "4b", 0.2268, 0.1574, 0.3642]], "relaxed_in": "r²SCAN", "starting_structure": "a calculated one from the Materials Project"}, "ground_state": {"method": "r²SCAN", "program": "dft", "energy_above_hull_meV_per_atom": 0, "magnetic_order": "none"}, "notes_on_the_results": {"notes": ["This run failed a check, so its figures are only in these notes, as calculated, and aren't given as values. In r²SCAN the least direct gap is only 0.30 eV, under our limit of 0.7 eV, below which a response of third order depends strongly on the gap, and may not be converged.", "The electrons' response keeps r²SCAN's own gap, which is about 0.3 eV on its k-mesh, though a mesh can miss the band edges. The cell is clamped, as above its acoustic resonances, so the part that a piezoelectric strain adds is left out.", "r in pm/V, with its electrons' and its ions' parts in brackets, and x, y and z along a, b and c: r₁₃ = +5.63 (+3.42, +2.21), r₅₁ = +4.91 (+3.40, +1.51), r₃₃ = −3.22 (−2.05, −1.16), r₂₃ = +2.09 (+0.42, +1.67), r₄₂ = +1.70 (+0.39, +1.32), and symmetry gives the rest.", "The largest coefficient for any polarisation of the light and direction of the field is 5.63 pm/V, for light polarised along a and a field along c. The clamped permittivity along that field is 14.9.", "Of that coefficient, taken as positive, the electrons give +3.42 pm/V and the ions +2.21. The ions' largest parts come from the vibrations at 51 cm⁻¹ (+1.42 pm/V, with its kinetic energy 47% on Hg, 27% on Cu and 26% on Se), 147 cm⁻¹ (+0.67 pm/V, with 58% on Cu and 35% on Se) and 150 cm⁻¹ (−0.54 pm/V, with 83% on Se).", "The electrons' refractive index n at low frequency is 3.274 for light polarised along a, 3.161 along b and 3.286 along c. A field E changes the refractive index n by −n³rE/2.", "The product n³r reaches 197 pm/V, for about the same light and field as r.", "The ratio of n³r to the clamped permittivity along the field reaches 13.3 pm/V, for about the same light and field as r."]}, "run_times": {"this_property": ["r²SCAN DFPT Raman tensors and χ⁽²⁾ with their ground state (16 atoms, 48 k-points, 392-point k-mesh for the density and further k-points of its own for the field's response): 70 min on 16 vCPUs (AMD EPYC).", "r²SCAN DFPT Γ-point phonons, permittivity and Born charges with their ground state (16 atoms, 120 k-points, further k-points of its own for the field's response): 7.8 min on 16 vCPUs (AMD EPYC).", "Together these used 21 vCPU-hours."]}}